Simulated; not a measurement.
{"formula": "MnCo", "space_group": "Cm", "property": "magnetic ground state among collinear orders", "method": {"name": "r²SCAN", "program": "dft", "known_error": "On metals of V to Ni other than oxides and halides in our tests, it told rightly whether a magnet has a net moment or is an antiferromagnet in 82 of 96, made strong magnets' net moments 14% too large on average, and gave moments to 13 of 22 that have no magnetic order. Its competing phases and elements may have used any of our builds. Put on one zero, their energies agreed within 0.13 meV per atom in nine of ten, but about one magnetic run in fifty ended in another state."}, "notes": ["The moments are spins alone, and a site's is that within a sphere whose radius is about 0.4 of its atom's shortest bond.", "A label such as Mn1 counts that element's sites, in the structure's order.", "r²SCAN puts the magnetic metals Cr, Fe and Co too low in energy beside many of their compounds, so one that has been made can seem unstable, most of all where that element is among its competing phases.", "Plain r²SCAN's moments in the antiferromagnetic metals that we tested were about right where the measured ones are large, but 1 to 2 μB too high where those are about 2 μB or less. Plain r²SCAN also gives moments, small or large, to many metals that have no magnetic order.", "r²SCAN's large moments on Mn made several metals' volumes over 5% too large in our tests."], "caution": "Some of these results are doubtful; see the notes after them.", "structure": {"cell": {"a": 8.949, "b": 2.936, "c": 5.917, "beta": 109.33}, "sites": [["Mn", "2a", 0, 0, 0], ["Mn", "2a", 0.0034, 0, 0.5116], ["Mn", "2a", 0.3275, 0, 0.1711], ["Co", "2a", 0.3169, 0, 0.6616], ["Co", "2a", 0.6653, 0, 0.3408], ["Co", "2a", 0.6674, 0, 0.8364]], "relaxed_in": "r²SCAN", "starting_structure": "a calculated one from the Alexandria database"}, "values": {"magnetic_order": "antiferromagnetic", "kind_of_order_is_decided_in_this_method": true, "net_moment_μB_per_formula_unit": 0.0, "site_moments_μB": {"Mn1": [3.45, -3.45], "Mn2": [3.44, -3.44], "Mn3": [3.44, -3.44], "Co1": [1.79, -1.79], "Co2": [1.82, -1.82], "Co3": [1.85, -1.85]}, "list_of_orders": [{"order": "the ground state's order (spins opposed in none of the Co1–Co2 pairs at 2.43 Å, none of the Co3–Mn2 pairs at 2.48 Å, none of the Co2–Mn3 pairs at 2.50 Å, none of the Co3–Mn3 pairs at 2.50 Å, none of the Co3–Mn1 pairs at 2.51 Å and all of the Mn2–Mn3 pairs at 2.57 Å)", "energy_meV_per_magnetic_atom": -53}, {"order": "parallel spins", "energy_meV_per_magnetic_atom": 0}, {"order": "spins opposed in none of the Co1–Co2 pairs at 2.43 Å, none of the Co3–Mn2 pairs at 2.48 Å, all of the Co2–Mn3 pairs at 2.50 Å, all of the Co3–Mn3 pairs at 2.50 Å, none of the Co3–Mn1 pairs at 2.51 Å and all of the Mn2–Mn3 pairs at 2.57 Å", "energy_meV_per_magnetic_atom": 15.1}, {"order": "spins opposed in all of the Co1–Co2 pairs at 2.43 Å, all of the Co3–Mn2 pairs at 2.48 Å, none of the Co2–Mn3 pairs at 2.50 Å, all of the Co3–Mn3 pairs at 2.50 Å, none of the Co3–Mn1 pairs at 2.51 Å and none of the Mn2–Mn3 pairs at 2.57 Å", "energy_meV_per_magnetic_atom": 142}]}, "ground_state": {"method": "r²SCAN", "program": "dft", "energy_above_hull_meV_per_atom": 100}, "notes_on_the_results": {"notes": ["By their coarse meshes of k-points, the list's energies can be several meV off.", "The crystal's relaxation moved far from the starting structure.", "Another structure of this formula, one from the Materials Project in space group Pm-3m, lies 30 meV per atom below the crystal.", "Spins are parallel out to 2.54 Å, and opposed in all of the Mn2–Mn3 pairs at 2.57 Å and in all of the Mn1–Mn3 pairs at 2.57 Å. The spins form (100) layers 1.3 to 1.5 Å apart, three up and three down.", "This is the lowest state found from 63 collinear starts. The list's distances and energies, per Mn or Co atom, are from rougher runs with fewer k-points, on one structure close to the final one. With the two compared states relaxed and with the full k-points, this state lies 19.2 meV per Mn or Co atom below parallel spins. The list leaves out further states, from +39 up."]}}